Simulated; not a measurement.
{"formula": "LuCr2Si2", "space_group": "I4/mmm", "property": "orbital make-up of the electronic states", "method": {"name": "r²SCAN, with Löwdin's projections of the states", "program": "our DFT code", "known_error": "In our tests on 61 crystals, our DFT code and VASP agreed within 0.05 eV on a centre and 1 point on a share nine times in ten, but another choice of orbitals often changes a share by 10 to 60% of itself, and typically moves a centre by 0.1 eV, or by 0.3 for an early metal's d and 0.7 for a metal's p."}, "notes": ["Our DFT code projects the states on free atoms' orbitals, made orthogonal by Löwdin's method, and our own script averages over energy, so counts and shares are approximate.", "A shell's centre is the mean energy of the middle 80% of its filled states, over all its element's atoms, and its marks are the means around their 10% and 90% points. Its count includes its share of the bonds, so a formally empty shell has one too.", "Energies are from the Fermi level, and states are counted down to −12 eV, or −17 for Lu 5d, Cr 3d and Si 3p. A shell may have gaps between its marks, so its centre is a mean and needn't be a level. Weight in a distant band can pull a mark far out, and the centre too.", "Densities of states are of both spins, and are converged to about 5%, except beside narrow peaks and in dips. Those at the Fermi level are averaged over about 0.1 eV, so beside a steep edge they take in its tail.", "The rest of the states lies in shells that aren't named, such as most elements' outer s, or in no orbital, as between the atoms. Most metals' empty p shells aren't projected on, so their neighbours' counts and shares take in part of that weight.", "The d shell of Lu is wide enough to take in part of the neighbours' states, so its weight in the filled states and at the Fermi level can be too high.", "r²SCAN puts Lu's filled 4f levels too high, so their centre is too shallow.", "These states are calculated without spin–orbit coupling, which would split Lu 4f.", "The remaining notes are on the crystal's structure and ground state.", "r²SCAN can give a metal moments that are too large, or that the real one lacks, and can choose the wrong order.", "r²SCAN's large moments on Cr made several metals' volumes over 5% too large in our tests."], "values": {"filled_shells": {"Lu 5d": {"electrons_per_atom": 2.3, "centre_eV": -2.76, "lower_mark_eV": -8.2, "upper_mark_eV": -0.4}, "Lu 4f": {"electrons_per_atom": 14.0, "centre_eV": -4.69, "lower_mark_eV": -4.7, "upper_mark_eV": -4.6}, "Cr 3d": {"electrons_per_atom": 5.1, "centre_eV": -2.06, "lower_mark_eV": -4.1, "upper_mark_eV": -0.7}, "Si 3p": {"electrons_per_atom": 3.1, "centre_eV": -3.27, "lower_mark_eV": -6.1, "upper_mark_eV": -1.1}}, "states_at_the_fermi_level_per_eV_per_atom": 0.43, "mean_states_per_eV_per_atom_in_ranges_from_the_fermi_level": {"−1.5 to 0 eV": 0.75, "−0.3 to 0 eV": 0.52, "0 to 0.3 eV": 0.25, "0 to 1.5 eV": 0.52}, "shares_at_the_fermi_level_percent": {"Cr 3d": 56, "Lu 5d": 19, "Si 3p": 17, "the rest": 9}, "states_at_the_fermi_level_per_eV_per_atom_of_its_element": {"Lu 5d": 0.4, "Lu 4f": 0.003, "Cr 3d": 0.59, "Si 3p": 0.18}}, "structure": {"cell": {"a": 3.907, "c": 10.648}, "sites": [["Lu", "2a", 0, 0, 0], ["Cr", "4d", 0, 0.5, 0.25], ["Si", "4e", 0, 0, 0.3899]], "relaxed_in": "r²SCAN", "starting_structure": "a calculated one from the Materials Project"}, "ground_state": {"method": "r²SCAN", "program": "our DFT code", "energy_above_hull_meV_per_atom": 0, "magnetic_order": "antiferromagnetic"}, "notes_on_the_results": {"notes": ["Within 1.5 eV of the Fermi level the density of states, per eV and atom and averaged over about 0.1 eV, is highest (1.29) at the lower end of that range. Within 1.5 eV of the Fermi level it is lowest (0.17) at +0.45 eV."]}, "run_times": {"this_property": ["Our DFT code, r²SCAN single point with density of states (5 atoms, 10×10×10 k-mesh, 18×18×18 k-mesh for the density of states, spin-polarised): 43 s on 16 vCPUs (AMD EPYC)."]}}